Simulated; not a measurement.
{"formula": "La2Cu3ZnAl4", "space_group": "P-4m2", "property": "plasma frequency and Fermi velocity", "method": {"name": "r²SCAN", "program": "The DFT code and BoltzTraP2 26.3.1", "known_error": "In our tests on 28 metals, its plasma frequencies missed the measured ones by 13% in the median and were mostly too high, most of all in the magnets Fe and FeSn, at 1.7 and 2.6 times the measured."}, "notes": ["BoltzTraP2 interpolated the bands from 680 irreducible k-points. The sums over the Fermi surface are at 300 K, without spin–orbit coupling. The plasma frequency is Drude's, unscreened. All electrons are taken to have one mean free path λ, which isn't calculated. Correlations that make electrons heavier are left out."], "values": {"plasma_frequency_eV": 4.44, "rms_fermi_velocity_1e5_m_per_s": 5.08, "resistivity_times_mean_free_path_1e-16_ohm_m2": 14.0, "lowest_plasma_frequency_eV": 3.53, "highest_plasma_frequency_eV": 4.83, "resistivity_times_mean_free_path_along_best_axis_1e-16_ohm_m2": 12.0, "resistivity_times_mean_free_path_along_worst_axis_1e-16_ohm_m2": 21.2}, "structure": {"cell": {"a": 4.298, "c": 10.274}, "sites": [["La", "2g", 0, 0.5, 0.2482], ["Cu", "1a", 0, 0, 0], ["Cu", "2g", 0, 0.5, 0.6264], ["Zn", "1b", 0.5, 0.5, 0], ["Al", "1c", 0.5, 0.5, 0.5], ["Al", "1d", 0, 0, 0.5], ["Al", "2g", 0, 0.5, 0.8676]], "relaxed_in": "r²SCAN", "starting_structure": "a calculated one from the Alexandria database"}, "ground_state": {"method": "r²SCAN", "program": "dft", "energy_above_hull_meV_per_atom": 31, "magnetic_order": "none"}, "notes_on_the_results": {"notes": ["The plasma frequency is 4.83 eV in the ab plane and 3.53 along c, with a root mean square of 4.44. On their own k-mesh, these sums have 0.55 states per eV and atom at the Fermi level.", "The resistivity times λ is 12.0 × 10⁻¹⁶ Ω m² in the ab plane and 21.2 along c, with a harmonic mean of 14.0."]}, "run_times": {"this_property": ["r²SCAN single point with band energies (10 atoms, 256 k-points, bands at 50 k-points): 21 s on 4 vCPUs (AMD EPYC).", "r²SCAN single point with band energies, 6 runs (10 atoms, 256 k-points): from 14 s (bands at 126 k-points) to 29 s (bands at 680 k-points) on 16 vCPUs (AMD EPYC), summing to 1.9 min.", "BoltzTraP2, band interpolation and Boltzmann transport, 4 runs (10 atoms): from 5 s (7 bands, 50 irreducible k-points) to 7 s (7 bands, 680 irreducible k-points) on 4 vCPUs (Intel Xeon), summing to 23 s.", "Together these used 34 vCPU-minutes."]}}